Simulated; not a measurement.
{"formula": "C14H14CuN2O6", "space_group": "P-1", "property": "magnetic ground state among collinear orders", "method": {"name": "r²SCAN+rVV10", "program": "dft", "known_error": "On insulators without a U in our tests, it told rightly whether a magnet has a net moment or is an antiferromagnet in 124 of 135, missed measured ordered moments by 0.4 μB on average, and gave an order to 9 of 22 that really have none. Its competing phases and elements may have used any of our builds. Put on one zero, their energies agreed within 0.13 meV per atom in nine of ten, but about one magnetic run in fifty ended in another state."}, "notes": ["The moments are spins alone, and a site's is that within a sphere whose radius is about 0.4 of its atom's shortest bond.", "A label such as N1 counts that element's sites, in the structure's order.", "r²SCAN binds monovalent Cu in oxides too weakly against divalent Cu and the metal, by about 0.1 eV for each Cu atom in our test against measurement. So it makes Cu₂O unstable against CuO and Cu, though the real one is stable.", "Without a U, the gap in r²SCAN+rVV10 of a compound with moments on an open d shell can be several times too narrow."], "caution": "Some of these results are doubtful; see the notes after them.", "structure": {"cell": {"a": 8.424, "b": 8.946, "c": 9.839, "alpha": 99.87, "beta": 95.77, "gamma": 93.43}, "sites": [["N", "2i", 0.1159, 0.3003, 0.1649], ["N", "2i", 0.2973, 0.1359, 0.3457], ["H", "2i", 0.0715, 0.8365, 0.7927], ["H", "2i", 0.0833, 0.7501, 0.211], ["H", "2i", 0.1635, 0.0824, 0.497], ["H", "2i", 0.1445, 0.5246, 0.8141], ["H", "2i", 0.2124, 0.8712, 0.0343], ["H", "2i", 0.1847, 0.3436, 0.7297], ["H", "2i", 0.2576, 0.8207, 0.4843], ["H", "2i", 0.2956, 0.4357, 0.1081], ["H", "2i", 0.3123, 0.1306, 0.8103], ["H", "2i", 0.3868, 0.9942, 0.9063], ["H", "2i", 0.4197, 0.4952, 0.8064], ["H", "2i", 0.4377, 0.1738, 0.192], ["H", "2i", 0.4544, 0.7384, 0.3172], ["H", "2i", 0.4685, 0.3075, 0.9458], ["Cu", "2i", 0.2172, 0.3408, 0.36], ["C", "2i", 0.0219, 0.786, 0.8734], ["C", "2i", 0.0268, 0.7374, 0.1051], ["C", "2i", 0.0407, 0.5717, 0.4777], ["C", "2i", 0.0981, 0.8056, 0.0076], ["C", "2i", 0.1188, 0.3491, 0.9337], ["C", "2i", 0.1847, 0.3669, 0.0712], ["C", "2i", 0.2012, 0.4207, 0.8302], ["C", "2i", 0.2491, 0.0407, 0.4271], ["C", "2i", 0.3038, 0.8966, 0.4204], ["C", "2i", 0.4031, 0.093, 0.2564], ["C", "2i", 0.4119, 0.8513, 0.327], ["C", "2i", 0.4211, 0.0934, 0.8614], ["C", "2i", 0.4647, 0.9515, 0.2441], ["C", "2i", 0.4629, 0.4849, 0.5659], ["O", "2i", -0.0029, 0.3005, 0.4699], ["O", "2i", 0.1401, 0.5476, 0.3894], ["O", "2i", 0.337, 0.3975, 0.5493], ["O", "2i", 0.3658, 0.4551, 0.8786], ["O", "2i", 0.4668, 0.4526, 0.3184], ["O", "2i", 0.493, 0.2094, 0.9709]], "relaxed_in": "r²SCAN+rVV10", "starting_structure": "a measured one from the Crystallography Open Database"}, "values": {"magnetic_order": "ferromagnetic", "kind_of_order_is_decided_in_this_method": false, "net_moment_μB_per_formula_unit": 1.0, "magnetisation_T": 0.032, "site_moments_μB": {"N1": 0.05, "N2": 0.06, "Cu": 0.67, "O2": 0.06, "O3": 0.05}, "list_of_orders": [{"order": "spins opposed in none of the Cu–Cu pairs at 5.45 Å, all at 7.95 Å and all at 8.64 Å", "energy_meV_per_magnetic_atom": -0.1}, {"order": "spins opposed in none of the Cu–Cu pairs at 5.45 Å, all at 7.95 Å and none at 8.64 Å", "energy_meV_per_magnetic_atom": 0.0}, {"order": "spins opposed in none of the Cu–Cu pairs at 5.45 Å, none at 7.95 Å and all at 8.64 Å", "energy_meV_per_magnetic_atom": 0.0}, {"order": "parallel spins", "energy_meV_per_magnetic_atom": 0}, {"order": "spins opposed in all of the Cu–Cu pairs at 5.45 Å, none at 7.95 Å and none at 8.64 Å", "energy_meV_per_magnetic_atom": 1.3}]}, "ground_state": {"method": "r²SCAN+rVV10", "program": "dft", "energy_above_hull_meV_per_atom": 227}, "notes_on_the_results": {"notes": ["By their coarse meshes of k-points, the list's energies can be several meV off.", "The magnetic order is undecided, since the lowest states are too close to rank with confidence. One of them has opposed spins and no net moment, and the values are for another.", "This is the lowest state found from 17 collinear starts. The list's distances and energies, per Cu, are from rougher runs with fewer k-points, on the structure relaxed from parallel spins. With the full k-points, and relaxed only where that promised a gain, the best other state lies within 0.1 meV per Cu of it. In the rougher runs, an opposed order at +2.8 meV per Cu has a gap in r²SCAN+rVV10 that is 0.22 eV wider than parallel spins'. The list leaves out further states, from +1.3 up."]}}